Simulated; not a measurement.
{"formula": "C10H13Cl3S2Se", "space_group": "P-1", "property": "orbital make-up of the electronic states", "method": {"name": "r²SCAN+rVV10, with Löwdin's projections of the states", "program": "our DFT code", "known_error": "In our tests on 61 crystals, our DFT code and VASP agreed within 0.05 eV on a centre and 1 point on a share nine times in ten, but another choice of orbitals often changes a share by 10 to 60% of itself, and typically moves a centre by 0.1 eV, or by 0.3 for an early metal's d and 0.7 for a metal's p."}, "notes": ["Our DFT code projects the states on free atoms' orbitals, made orthogonal by Löwdin's method, and our own script averages over energy, so counts and shares are approximate.", "A shell's centre is the mean energy of the middle 80% of its filled states, over all its element's atoms, and its marks are the means around their 10% and 90% points. Its count includes its share of the bonds, so a formally empty shell has one too.", "Energies are from the valence-band top, and states are counted down to −12 eV, or −17 for C 2p, Se 4p, S 3p and Cl 3p. A shell may have gaps between its marks, so its centre is a mean and needn't be a level. Weight in a distant band can pull a mark far out, and the centre too.", "The shares of the highest filled and the lowest empty state are means over any states that are degenerate with them. Those within 0.3 eV can differ, since a flatter band nearby can outweigh that state.", "The rest of the states lies in shells that aren't named, such as most elements' outer s, or in no orbital, as between the atoms.", "These states are calculated without spin–orbit coupling, which would split Se 4p.", "The remaining notes are on the crystal's structure and ground state.", "In a crystal of molecules, the gap in r²SCAN+rVV10 was typically 35 to 45% narrower than by G₀W₀ in our tests."], "structure": {"cell": {"a": 7.552, "b": 9.14, "c": 10.848, "alpha": 95.3, "beta": 96.45, "gamma": 106.57}, "sites": [["C", "2i", 0.009, 0.1147, 0.1655], ["C", "2i", 0.0915, 0.7327, 0.0276], ["C", "2i", 0.0827, 0.0394, 0.2682], ["C", "2i", 0.0831, 0.3285, 0.0447], ["C", "2i", 0.1313, 0.2519, 0.1421], ["C", "2i", 0.1655, 0.9466, 0.907], ["C", "2i", 0.1869, 0.2876, 0.458], ["C", "2i", 0.2148, 0.8691, 0.0035], ["C", "2i", 0.3013, 0.6325, 0.7463], ["C", "2i", 0.3169, 0.3046, 0.224], ["H", "2i", 0.0127, 0.9962, 0.6642], ["H", "2i", 0.0609, 0.3043, 0.4102], ["H", "2i", 0.128, 0.9417, 0.2341], ["H", "2i", 0.1317, 0.6745, 0.1037], ["H", "2i", 0.1567, 0.2204, 0.535], ["H", "2i", 0.1811, 0.4336, 0.0259], ["H", "2i", 0.1809, 0.6437, 0.7886], ["H", "2i", 0.2613, 0.0527, 0.8881], ["H", "2i", 0.2912, 0.3979, 0.4921], ["H", "2i", 0.2902, 0.5108, 0.7265], ["H", "2i", 0.3064, 0.6882, 0.6613], ["H", "2i", 0.3505, 0.9155, 0.0608], ["H", "2i", 0.3563, 0.4246, 0.2671], ["Se", "2i", 0.4037, 0.8126, 0.3761], ["S", "2i", 0.2892, 0.1834, 0.3528], ["S", "2i", 0.4964, 0.2716, 0.1393], ["Cl", "2i", 0.1226, 0.6214, 0.3446], ["Cl", "2i", 0.2839, 0.954, 0.5629], ["Cl", "2i", 0.4748, 0.2923, 0.7822]], "relaxed_in": "r²SCAN+rVV10", "starting_structure": "a measured one from the Crystallography Open Database"}, "values": {"filled_shells": {"C 2p": {"electrons_per_atom": 3.1, "centre_eV": null, "lower_mark_eV": null, "upper_mark_eV": -2.0}, "H 1s": {"electrons_per_atom": 0.6, "centre_eV": -6.11, "lower_mark_eV": -10.1, "upper_mark_eV": -3.4}, "Se 4p": {"electrons_per_atom": 3.7, "centre_eV": null, "lower_mark_eV": null, "upper_mark_eV": 0.0}, "S 3p": {"electrons_per_atom": 3.8, "centre_eV": null, "lower_mark_eV": null, "upper_mark_eV": -0.6}, "Cl 3p": {"electrons_per_atom": 5.4, "centre_eV": -2.68, "lower_mark_eV": -5.1, "upper_mark_eV": -1.5}}, "shares_within_0.3_eV_of_the_valence_band_top_percent": {"Se 4p": 61, "Cl 3p": 32, "S 3p": 3, "C 2p": 2, "the rest": 1}, "shares_within_0.3_eV_of_the_conduction_band_bottom_percent": {"Se 4p": 52, "Cl 3p": 35, "C 2p": 2, "H 1s": 1, "S 3p": 1, "the rest": 9}, "shares_of_the_highest_filled_state_percent": {"Se 4p": 58, "Cl 3p": 32, "S 3p": 5, "C 2p": 3, "the rest": 1}, "shares_of_the_lowest_empty_state_percent": {"Se 4p": 54, "Cl 3p": 33, "H 1s": 1, "C 2p": 1, "S 3p": 1, "the rest": 9}}, "ground_state": {"method": "r²SCAN+rVV10", "program": "our DFT code", "energy_above_hull_meV_per_atom": 103, "magnetic_order": "none"}, "notes_on_the_results": {"notes": ["Part of C 2p lies far down, among the s bands, which pull its lower mark down to −11.1 eV, and can pull its centre too, which comes out at −5.79 eV, so neither is given as a value.", "Part of Se 4p lies far down, among the s bands, which pull its lower mark down to −8.9 eV, and can pull its centre too, which comes out at −3.13 eV, so neither is given as a value.", "Part of S 3p lies far down, among the s bands, which pull its lower mark down to −10.3 eV, and can pull its centre too, which comes out at −4.15 eV, so neither is given as a value."]}, "run_times": {"this_property": ["Our DFT code, r²SCAN+rVV10 single point with density of states (58 atoms, 36 k-points, 336-point k-mesh for the density of states): 4.7 min on 16 vCPUs (Intel Xeon)."]}}